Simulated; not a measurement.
{"formula": "Ba2AgBi", "space_group": "Fm-3m", "property": "orbital make-up of the electronic states", "method": {"name": "r²SCAN+rVV10, with Löwdin's projections of the states", "program": "our DFT code", "known_error": "In our tests on 61 crystals, our DFT code and VASP agreed within 0.05 eV on a centre and 1 point on a share nine times in ten, but another choice of orbitals often changes a share by 10 to 60% of itself, and typically moves a centre by 0.1 eV, or by 0.3 for an early metal's d and 0.7 for a metal's p."}, "notes": ["Our DFT code projects the states on free atoms' orbitals, made orthogonal by Löwdin's method, and our own script averages over energy, so counts and shares are approximate.", "A shell's centre is the mean energy of the middle 80% of its filled states, over all its element's atoms, and its marks are the means around their 10% and 90% points. Its count includes its share of the bonds, so a formally empty shell has one too.", "Energies are from the valence-band top, and states are counted down to −12 eV, or −17 for Ba 5p, Bi 6s and Bi 6p. A shell may have gaps between its marks, so its centre is a mean and needn't be a level. Weight in a distant band can pull a mark far out, and the centre too.", "The shares of the highest filled and the lowest empty state are means over any states that are degenerate with them. Those within 0.3 eV can differ, since a flatter band nearby can outweigh that state.", "The rest of the states lies in shells that aren't named, such as most elements' outer s, or in no orbital, as between the atoms. Most metals' empty p shells aren't projected on, so their neighbours' counts and shares take in part of that weight.", "The empty d shell of Ba is projected on for the shares, and not for the counts.", "The d shell of Ba is wide enough to take in part of the neighbours' states, so its weight in the filled states can be too high.", "These states are calculated without spin–orbit coupling, which would split Ba 5p and Bi 6p."], "caution": "The crystal's structure or ground state is in some doubt; see the notes after the results.", "values": {"filled_shells": {"Ba 5p": {"electrons_per_atom": 6.0, "centre_eV": -14.22, "lower_mark_eV": -14.5, "upper_mark_eV": -14.0}, "Ag 4d": {"electrons_per_atom": 9.9, "centre_eV": -4.53, "lower_mark_eV": -4.6, "upper_mark_eV": -4.5}, "Bi 6s": {"electrons_per_atom": 1.8, "centre_eV": -10.2, "lower_mark_eV": -10.8, "upper_mark_eV": -10.0}, "Bi 6p": {"electrons_per_atom": 4.8, "centre_eV": -1.69, "lower_mark_eV": -3.1, "upper_mark_eV": -0.9}}, "shares_within_0.3_eV_of_the_valence_band_top_percent": {"Bi 6p": 43, "Ba 5d": 26, "Bi 6s": 1, "Ag 4d": 1, "the rest": 29}, "shares_within_0.3_eV_of_the_conduction_band_bottom_percent": {"Ba 5d": 70, "Bi 6s": 7, "Bi 6p": 4, "Ag 4d": 1, "the rest": 17}, "shares_of_the_highest_filled_state_percent": {"Bi 6p": 51, "Ba 5d": 20, "Bi 6s": 1, "the rest": 29}, "shares_of_the_lowest_empty_state_percent": {"Ba 5d": 74, "Bi 6s": 9, "the rest": 16}}, "structure": {"cell": {"a": 8.346}, "sites": [["Ba", "8c", 0.25, 0.25, 0.25], ["Ag", "4a", 0, 0, 0], ["Bi", "4b", 0.5, 0.5, 0.5]], "relaxed_in": "r²SCAN+rVV10", "starting_structure": "a calculated one from the Alexandria database"}, "ground_state": {"method": "r²SCAN+rVV10", "program": "our DFT code", "energy_above_hull_meV_per_atom": 48, "magnetic_order": "none"}, "notes_on_the_results": {"notes": ["The highest energy at which Ba 5p holds most of the states is −13.92 eV, and the next band begins 3.40 eV above that.", "The remaining notes are on the crystal's structure and ground state.", "In r²SCAN+rVV10, a gap as narrow as this crystal's is often half the real one, or less."]}, "run_times": {"this_property": ["Our DFT code, r²SCAN+rVV10 single point with density of states, 2 runs (4 atoms, 6×6×6 k-mesh, 12×12×12 k-mesh for the density of states): 13 to 14 s each on 4 vCPUs (AMD EPYC).", "Of these, the runs added for the analysis of the shells (methods run: r²SCAN+rVV10) used 56 vCPU-seconds.", "Of these, the runs added for the analysis of the band edges (methods run: r²SCAN+rVV10) used 52 vCPU-seconds.", "A calculation may also rest on runs that weren't added for it."]}}